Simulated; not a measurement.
{"formula": "RhSbO4", "space_group": "I4_1md", "property": "Mössbauer parameters", "of": {"nucleus": "121Sb"}, "method": {"name": "r²SCAN", "program": "dft", "known_error": "In our tests its isomer shifts missed 16 measured ones by 0.5 mm/s on average, and its quadrupole couplings missed 83 measured ones of various elements, three of them Sb's, by 10% in the median."}, "notes": ["The parameters are for atoms at rest. Velocities are for the γ ray of 37.13 keV. The coupling is eQVzz, for the ground level's tabulated quadrupole moment Q of −543 mb (Stone, IAEA, INDC(NDS)-0833, 2021).", "The isomer shift is against InSb, from the density at the nucleus by a straight line that is fitted to the measured shifts of 16 sites. In our tests that line put InSb itself at +0.47 mm/s, and not at zero. How well it ranks similar crystals hasn't been tested.", "Spin–orbit coupling is left out, which can move the gradients at and beside Sb. In our tests it moved some heavy elements' by next to nothing, and Bi's in Bi₂Se₃ by over half."], "caution": "The crystal's structure or ground state is in some doubt; see the notes after the results.", "values": {"sites": {"Sb": {"isomer_shift_mm_per_s": 7.06, "quadrupole_coupling_mm_per_s": 3.16, "Vzz_1e21_V_per_m2": -7.21, "asymmetry": 0.42, "Vzz_axis": "along c"}}}, "structure": {"cell": {"a": 6.553, "c": 6.245}, "sites": [["Rh", "4a", 0, 0, 0], ["Sb", "4a", 0, 0, 0.4926], ["O", "8b", 0, 0.192, 0.7406], ["O", "8b", 0, 0.1924, 0.2511]], "relaxed_in": "r²SCAN", "starting_structure": "a calculated one from the Materials Project"}, "ground_state": {"method": "r²SCAN", "program": "dft", "energy_above_hull_meV_per_atom": 0, "magnetic_order": "none"}, "notes_on_the_results": {"notes": ["By Löwdin's projections, Sb's valence shell holds 1.03 s and 1.73 p electrons, of which the p orbital along the axis of Vzz holds 0.57 electrons, and the two across it 0.58 each on average. These counts move charge from anions to cations, so they compare only between sites with like neighbours, and to about 0.03 electron. In our tests an imbalance of under 0.2 electron followed the gradient poorly. In a few test crystals an s electron was worth about −19 mm/s of shift, and a p electron +1.", "The remaining notes are on the crystal's structure and ground state.", "An estimate puts this formula's other structure higher. It rests on a stored DFT result in the DFT code's r²SCAN+D4, shifted by a fit to the scale of the DFT code's r²SCAN. Only the shift depends on a structure that a learned potential relaxed.", "In our tests on compounds of Rh, Ir, Pd, Pt or Au with oxygen or a halogen, so narrow a gap in r²SCAN was typically 45 to 65% narrower than HSE06's, which may itself be too wide."]}, "run_times": {"this_property": ["r²SCAN single point with electric field gradients (12 atoms, 256 k-points): 13 s on 4 vCPUs (AMD EPYC).", "r²SCAN single point (12 atoms, 256 k-points): 16 s on 4 vCPUs (AMD EPYC).", "Together these used 1.9 vCPU-minutes."]}}